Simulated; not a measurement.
{"fragment": "cyclo[C(CH2CH3)(Si)CHCHCHCH]", "formula": "SiC7H9", "face": "CoSi₂(111)", "about": "Part of a network of reactions for the thermal atomic layer deposition of CoSi2 on itself. The slab was cut from the crystal at rev-vdW-DF2's lattice (a = 5.349 Å), and is 10.7 Å thick, with its lowest 50% of atoms held and Si outermost. In rev-vdW-DF2 it had the lowest surface energy of 18 endings of 9 low-index faces that aren't polar, each in its smallest cell, at chemical potentials midway between those of the film's equilibria with its two neighbouring solids. In rev-vdW-DF2's tests of this slab with Cl, CO and an adatom, a finer k-mesh than the energies' moved an energy of adsorption by up to 0.02 eV (1.6%), a wider cell (where the site was the same) by 0.01 eV (1.2%), and more held layers by 0.09 eV (7.5%), where the percentages are of those energies' mean size.", "method": "Plane-wave PAW DFT. rev-vdW-DF2 made the structures and vibrations, from starts that learned potentials proposed, and r²SCAN+rVV10, optB88-vdW and RPBE are single points on those structures. optB88-vdW is close kin to rev-vdW-DF2, so their agreement shows little, and RPBE has no dispersion, so it binds large fragments too weakly. A star marks what is adsorbed. Each fragment is alone in its cell on a clean face, where a film that grows is crowded and rough. Energies are electronic, with no zero-point energy unless they say so. The slab is Co36Si72, with its lowest 54 atoms held, in a cell of 1.12 nm² by 30 Å, with a dipole correction. Its k-mesh is 2×2 shifted for structures and 3×3 shifted for energies, which are extrapolated from a Gaussian smearing of 0.2 eV. Each energy had a search for lower electronic states. rev-vdW-DF2's also tested for a magnet, and the other methods have spin only where it found one. Free molecules and solids were relaxed in rev-vdW-DF2 too, in cells and meshes of their own, and each method has one cutoff for them and the slab. Atoms count as bonded within 1.22 times the sum of their covalent radii plus 0.1 Å, and hollows of different stacking aren't told apart. Wavenumbers are with the slab held still, so by the reduced mass the stretch of a bond to one of its atoms is too low, by up to about half where that atom is much the lighter.", "search": "The learned potential PET-MAD relaxed 112 starts, which were made by docking it at random sites. It then tried 96 changes to the lowest. Another learned potential relaxed 144 more starts. DFT relaxed 5 of the proposed structures.", "known_errors": ["Against 9 binding energies of H, O and small molecules on Ru, Rh and Ir, derived from measurements, the mean absolute error was 0.33 eV (29% of the mean size) in rev-vdW-DF2, 0.49 (43%) in r²SCAN+rVV10, 0.33 (29%) in optB88-vdW and 0.29 (25%) in RPBE. In rev-vdW-DF2, all of them were too strong. RPBE's error is mostly that of NH₃ and two alkanes, which it binds too weakly or not at all. In rev-vdW-DF2, 7 differences between them of over 0.2 eV (0.61 on average) were 25% off, and 100% had the right sign. So rev-vdW-DF2 missed our pass mark (0.2 eV and 25%, with differences under 50% off and 85% right in sign). Trends between faces are barely tested. No measured case had a halogen, a precursor or a large ligand, or was on Mo or a compound.", "A random 75 early fragments were searched again, about three times as hard and from another seed. In rev-vdW-DF2 that found a state over 0.1 eV lower (3% of a mean formation energy) in 6 of them, by at most 0.8 eV. The larger ones among them had had about 50 to 65 starts on PET-MAD, where later ones have 112."], "first_starts_that_became_something_else_on_PET-MAD": {"[CH3][CH2][C]12[CH][CH][CH][CH]1[Si]2*": 15, "[CH3][CH2][C]12[CH][CH][CH]3[CH]1[Si]32*": 6, "cyclo[C(CH2CH3)CH(Si)CHCHCH]*": 6, "[CH3][CH2][C]12[CH]3[CH]4[CH]5[CH]1[Si]4532*": 4, "others": 12}, "formation_energy_eV": {"reaction": "7 CH4(g) + SiH4(g) → cyclo[C(CH2CH3)(Si)CHCHCHCH]* + 11.5 H2(g)", "rev-vdW-DF2": 6.0, "r²SCAN+rVV10": 6.64, "optB88-vdW": 6.15, "RPBE": 7.81, "range": "1.81 eV, 27% of their mean size (0.64 eV without RPBE)", "signs": "agree"}, "in_rev-vdW-DF2": {"bonded": "Si to 3 Co and 4 Si", "bonds_to_the_slab_Å": {"Si9–Si(s)": [2.46, 2.47, 2.47, 2.5], "Si9–Co(s)": [2.5, 2.5, 2.51]}, "own_bonds_Å": {"C1–C5": 1.53, "C5–C8": 1.53, "C8–Si9": 1.98, "C8–C10": 1.49, "C10–C12": 1.37, "C12–C14": 1.44, "C8–C16": 1.49, "C14–C16": 1.37}, "bader_charge_e": 0.31, "bader_charges_e": {"C1": 0.03, "C5": 0.06, "C8": -0.52, "Si9": 0.8, "C10": -0.08, "C12": -0.03, "C14": -0.03, "C16": -0.09}, "work_function_eV": {"clean": 5.15, "with_it": 4.42}, "d_band_centre_of_the_bonded_atoms_when_clean_eV": -1.26, "largest_move_of_a_slab_atom_Å": 0.21, "wavenumbers_cm-1": "30 39 50 104 106 133 166 187 211 257 262 328 360 437 568 587 714 727 771 777 805 847 896 908 944 996 1012 1050 1054 1067 1172 1181 1260 1295 1303 1360 1372 1415 1434 1442 1453 1517 2918 2948 2951 3016 3017 3102 3108 3120 3130", "structure_Å": "C1 0.00 0.00 4.97; H2 0.06 -1.03 5.34; H3 0.85 0.56 5.38; H4 -0.92 0.45 5.36; C5 0.02 0.04 3.44; H6 0.97 -0.39 3.07; H7 -0.01 1.08 3.09; C8 -1.15 -0.74 2.83; Si9 -1.06 -0.65 0.85; C10 -2.54 -0.26 3.08; H11 -2.83 0.79 3.07; C12 -3.35 -1.34 3.32; H13 -4.42 -1.31 3.49; C14 -2.55 -2.54 3.30; H15 -2.93 -3.55 3.43; C16 -1.24 -2.21 3.04; H17 -0.39 -2.88 2.99; Si(s) -1.04 -0.64 -1.64; Co(s) -2.83 -1.67 -0.58; Co(s) -1.05 1.43 -0.55; Co(s) 0.74 -1.68 -0.55; Si(s) -3.08 0.52 0.05; Si(s) -1.06 -2.98 0.06; Si(s) 0.96 0.52 0.05"}, "run_times": ["a search for a fragment's poses with the learned potential PET-MAD (125 atoms): 975 s on 16 vCPUs (AMD EPYC).", "relaxations with a learned potential, and not DFT (125 atoms): 40 s on one shared H100.", "rev-vdW-DF2 relaxation of a slab, 6 runs (108 to 125 atoms): 32 to 444 s each on 16 vCPUs (AMD EPYC, Intel Xeon).", "rev-vdW-DF2 single point on a slab, with a search for lower electronic states, 3 runs (108 to 125 atoms): 27 to 418 s each on 16 vCPUs (AMD EPYC).", "r²SCAN+rVV10 single point on a slab, with a search for lower electronic states, 2 runs (108 to 125 atoms): 159 to 188 s each on 16 vCPUs (AMD EPYC).", "optB88-vdW single point on a slab, with a search for lower electronic states, 2 runs (108 to 125 atoms): 43 to 118 s each on 16 vCPUs (AMD EPYC, Intel Xeon).", "RPBE single point on a slab, with a search for lower electronic states, 2 runs (108 to 125 atoms): 38 to 165 s each on 16 vCPUs (AMD EPYC, Intel Xeon).", "rev-vdW-DF2 force constants of an adsorbate by finite differences in the DFT code, 3 runs (125 atoms): 570 to 2,293 s each on 16 vCPUs (AMD EPYC, Intel Xeon)."]}